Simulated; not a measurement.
{"formula": "Hf4Ta2Al3C3", "space_group": "C2/c", "property": "orbital make-up of the electronic states", "method": {"name": "r²SCAN, with Löwdin's projections of the states", "program": "our DFT code", "known_error": "In our tests on 61 crystals, our DFT code and VASP agreed within 0.05 eV on a centre and 1 point on a share nine times in ten, but another choice of orbitals often changes a share by 10 to 60% of itself, and typically moves a centre by 0.1 eV, or by 0.3 for an early metal's d and 0.7 for a metal's p."}, "notes": ["Our DFT code projects the states on free atoms' orbitals, made orthogonal by Löwdin's method, and our own script averages over energy, so counts and shares are approximate.", "A shell's centre is the mean energy of the middle 80% of its filled states, over all its element's atoms, and its marks are the means around their 10% and 90% points. Its count includes its share of the bonds, so a formally empty shell has one too.", "Energies are from the Fermi level, and states are counted down to −17 eV. A shell may have gaps between its marks, so its centre is a mean and needn't be a level. Weight in a distant band can pull a mark far out, and the centre too.", "Densities of states are of both spins, and are converged to about 5%, except beside narrow peaks and in dips. Those at the Fermi level are averaged over about 0.1 eV, so beside a steep edge they take in its tail.", "The rest of the states lies in shells that aren't named, such as most elements' outer s, or in no orbital, as between the atoms. Most metals' empty p shells aren't projected on, so their neighbours' counts and shares take in part of that weight.", "These states are calculated without spin–orbit coupling, which would split Hf 5d and Ta 5d."], "structure": {"cell": {"a": 9.602, "b": 5.546, "c": 14.453, "beta": 102.82}, "sites": [["Hf", "8f", 0.1142, 0.0799, 0.0922], ["Hf", "8f", 0.2176, 0.085, 0.4077], ["Ta", "8f", 0.0575, 0.4152, 0.9177], ["Al", "4e", 0, 0.8854, 0.25], ["Al", "8f", 0.1509, 0.4325, 0.2492], ["C", "4c", 0.25, 0.25, 0], ["C", "8f", 0.0821, 0.2533, 0.5]], "relaxed_in": "r²SCAN", "starting_structure": "a calculated one from the Open Quantum Materials Database"}, "values": {"filled_shells": {"Hf 5d": {"electrons_per_atom": 3.0, "centre_eV": -2.88, "lower_mark_eV": null, "upper_mark_eV": -0.6}, "Ta 5d": {"electrons_per_atom": 3.8, "centre_eV": -3.03, "lower_mark_eV": null, "upper_mark_eV": -0.7}, "Al 3p": {"electrons_per_atom": 2.3, "centre_eV": -2.69, "lower_mark_eV": -6.5, "upper_mark_eV": -1.0}, "C 2p": {"electrons_per_atom": 3.3, "centre_eV": -4.04, "lower_mark_eV": -5.8, "upper_mark_eV": -2.5}}, "states_at_the_fermi_level_per_eV_per_atom": 0.28, "mean_states_per_eV_per_atom_in_ranges_from_the_fermi_level": {"−1.5 to 0 eV": 0.45, "−0.3 to 0 eV": 0.34, "0 to 0.3 eV": 0.28, "0 to 1.5 eV": 0.31}, "shares_at_the_fermi_level_percent": {"Hf 5d": 48, "Ta 5d": 30, "Al 3p": 11, "C 2p": 4, "the rest": 7}, "states_at_the_fermi_level_per_eV_per_atom_of_its_element": {"Hf 5d": 0.4, "Ta 5d": 0.5, "Al 3p": 0.12, "C 2p": 0.039}}, "ground_state": {"method": "r²SCAN", "program": "our DFT code", "energy_above_hull_meV_per_atom": 13, "magnetic_order": "none"}, "notes_on_the_results": {"notes": ["Part of Hf 5d lies far down, among the s bands, which pull its lower mark down to −8.0 eV, so that isn't given as a value.", "Part of Ta 5d lies far down, among the s bands, which pull its lower mark down to −7.6 eV, so that isn't given as a value.", "Within 1.5 eV of the Fermi level the density of states, per eV and atom and averaged over about 0.1 eV, is highest (0.84) at −1.45 eV. It stays above half of that from −2.43 to −1.07 eV, which reaches beyond those 1.5 eV. Within 1.5 eV of the Fermi level it is lowest (0.27) at +0.50 eV."]}, "run_times": {"this_property": ["Our DFT code, r²SCAN single point with density of states (24 atoms, 8×8×8 k-mesh, 14×14×14 k-mesh for the density of states): 5.8 min on 16 vCPUs (Intel Xeon)."]}}